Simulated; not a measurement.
{"formula": "YMo2Fe10", "space_group": "Immm", "property": "relaxed structure and formation energy", "method": {"name": "r²SCAN", "program": "dft", "known_error": "On magnetic metals in our tests, it missed measured formation enthalpies by 0.08 eV per atom and volumes by 2% on average. Its competing phases and elements may have used any of our builds. Put on one zero, their energies agreed within 0.13 meV per atom in nine of ten, but about one magnetic run in fifty ended in another state."}, "notes": ["A learned potential took the relaxation's first steps, and DFT finished it. No distortion of lower symmetry was looked for, except any that an order of spins or orbitals brings, so the crystal may be unstable against one.", "The hull is built from a list of measured and predicted phases of these elements, in the same method. Most of those were relaxed by a learned potential and then loosely by DFT, which in a few left the potential's cell as it was.", "In our tests the cohesive energies of 22 transition metals missed by 0.4 eV per atom on average, and a compound carries its elements' errors in proportion.", "The states at the Fermi level are averaged over about 0.1 eV.", "A label such as Fe1 counts that element's sites, in the structure's order.", "The formation energy is relative to hcp Y (ferromagnetic in r²SCAN, unlike the real metal; the moments lower that metal by about 40 meV per Y atom), bcc Mo and ferromagnetic bcc Fe.", "Our list of phases has no other structure of this formula, so none was compared.", "The relaxed crystal is itself among the listed phases, one from the Materials Project.", "r²SCAN puts the magnetic metals Cr, Fe and Co too low in energy beside many of their compounds, so one that has been made can seem unstable, most of all where that element is among its competing phases. In our tests, the formation energies of CoSb, Co₂P, Zr₂Co, HfCo₂, FeGe, FeSi and Cr₃Si lay about 0.1 to 0.2 eV per atom above measured ones, but those of Pt's alloys with Cr or Fe (CrPt₃, FePt, FePt₃ and Fe₃Pt) lay about as far below.", "r²SCAN can give a metal moments that are too large, or that the real one lacks, and can choose the wrong order."], "structure": {"cell": {"a": 4.84, "b": 8.531, "c": 8.597}, "sites": [["Y", "2a", 0, 0, 0], ["Mo", "4i", 0, 0, 0.3631], ["Fe", "4g", 0, 0.355, 0], ["Fe", "4h", 0, 0.2963, 0.5], ["Fe", "4j", 0.5, 0, 0.23], ["Fe", "8k", 0.25, 0.25, 0.25]], "relaxed_in": "r²SCAN", "before_relaxation": {"source": "a calculated one from the Materials Project", "space_group": "Immm", "cell": {"a": 4.752, "b": 8.515, "c": 8.613}, "sites": [["Y", "2a", 0, 0, 0], ["Mo", "4i", 0, 0, 0.3581], ["Fe", "4g", 0, 0.3594, 0], ["Fe", "4h", 0, 0.2809, 0.5], ["Fe", "4j", 0.5, 0, 0.2248], ["Fe", "8k", 0.25, 0.25, 0.25]]}}, "values": {"formation_energy_eV_per_atom": 0.058, "energy_above_hull_meV_per_atom": 65, "cohesive_energy_eV_per_atom": 4.71, "band_gap_eV": 0.0, "states_at_fermi_level_per_eV_per_atom": 0.58, "unenhanced_sommerfeld_coefficient_mJ_per_K2_per_mol_of_atoms": 1.36, "density_g_per_cm3": 7.85, "volume_Å3_per_atom": 13.65, "magnetic_order": "ferromagnetic", "kind_of_order_is_decided_in_this_method": true, "net_moment_μB_per_formula_unit": 23.16, "dimensions_of_bonding": 3, "is_polar": false, "nearest_neighbours_Å": {"Mo–Mo": 2.35, "Fe–Fe": 2.42, "Y–Fe": 2.98}, "neighbours": {"Y": "18 Fe at 2.98 to 3.26 Å and 2 Mo at 3.12 Å", "Mo": "1 Mo at 2.35 Å, 12 Fe at 2.64 to 2.96 Å and 1 Y at 3.12 Å", "Fe1": "9 Fe at 2.47 to 2.74 Å, 4 Mo at 2.96 Å and 1 Y at 3.03 Å", "Fe2": "8 Fe (4 at 2.50, 2 at 2.63 and 2 at 2.74 Å), 2 Mo at 2.79 Å and 2 Y at 2.98 Å [distorted icosahedron]", "Fe3": "8 Fe (4 at 2.46 and 4 at 2.63 Å), 2 Mo at 2.68 Å and 2 Y at 3.13 Å [distorted icosahedron]", "Fe4": "8 Fe at 2.42 to 2.62 Å, 2 Mo at 2.64 Å and 2 Y at 3.26 Å [icosahedron]"}, "lowest_mixture_of_other_formulas": [{"formula": "Fe", "share_of_atoms": 0.474}, {"formula": "Y6Fe23", "space_group": "Fm-3m", "share_of_atoms": 0.372, "formation_energy_eV_per_atom": -0.017, "structure_is_from": "the Materials Project"}, {"formula": "Mo", "share_of_atoms": 0.154}], "energy_above_that_mixture_meV_per_atom": 65}, "measured": ["Measured on YFe10Mo2 (ThMn12 type, I4/mmm): density 7.9733 g/cm³ (theoretical density from lattice constants).", "Measured on YFe10Mo2 (alloy, I4/mmm): saturation moment per atom 0.9692 μB (5 K, magnetometry)."], "run_times": {"relaxation_and_ground_state": ["r²SCAN single point, 3 runs (13 atoms, spin-polarised): from 44 s to 3.9 min (both of those: 256 k-points, light settings) on 4 vCPUs, summing to 5.5 min.", "r²SCAN relaxation, 4 runs (13 atoms, spin-polarised): from 48 s (256 k-points, 7 steps) to 85 s (256 k-points, 6 steps) on 4 vCPUs, summing to 4.5 min.", "r²SCAN single point, 23 runs: from 10 s (13 atoms, 256 k-points, light settings) to 3.3 min (26 atoms, 128 k-points, spin-polarised, light settings) on 4 vCPUs, summing to 26 min.", "r²SCAN single point (13 atoms, 256 k-points, spin-polarised, light settings): 4 s on one H100 GPU.", "r²SCAN single point with band energies (13 atoms, 500 k-points, bands at 228 k-points, spin-polarised): 4 s on one H100 GPU.", "Together these used 2.4 vCPU-hours and 8 s of an H100."]}}